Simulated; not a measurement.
{"formula": "Sr2NiO3Cl", "space_group": "P4/nmm", "property": "relaxed structure and formation energy", "method": {"name": "r²SCAN+U (U = 2.4 eV on Ni)", "program": "dft", "known_error": "On oxides and halides with a U in our tests, it missed measured formation enthalpies by 0.03 eV per atom and volumes by 1% on average. Its competing phases and elements may have used one too. Put on one zero, their energies agreed within 0.13 meV per atom in nine of ten, but about one magnetic run in fifty ended in another state."}, "notes": ["A learned potential took the relaxation's first steps, and DFT finished it. No distortion of lower symmetry was looked for, except any that an order of spins or orbitals brings, so the crystal may be unstable against one.", "The hull is built from a list of measured and predicted phases of these elements, in the same method. Most of those were relaxed by a learned potential and then loosely by DFT, which in a few left the potential's cell as it was.", "The energies of the metals with a U, and of O₂, F₂ and Cl₂, each have a shift that is fitted to measured formation enthalpies.", "The states at the Fermi level are averaged over about 0.1 eV.", "A label such as Sr1 counts that element's sites, in the structure's order.", "The formation energy is relative to fcc Sr (ferromagnetic in r²SCAN, unlike the real metal; the moments lower it by about 8 meV per atom), Ni's fitted energy, O₂'s fitted energy and Cl₂'s fitted energy.", "r²SCAN+U can choose the wrong magnetic order, or give one to a crystal that really has none."], "caution": "Some of these results are doubtful; see the notes after them.", "values": {"formation_energy_eV_per_atom": -2.336, "energy_above_hull_meV_per_atom": 17, "band_gap_eV": 0.0, "states_at_fermi_level_per_eV_per_atom": 0.19, "unenhanced_sommerfeld_coefficient_mJ_per_K2_per_mol_of_atoms": 0.44, "density_g_per_cm3": 4.89, "volume_Å3_per_atom": 15.4, "magnetic_order": "ferromagnetic", "kind_of_order_is_decided_in_this_method": false, "net_moment_μB_per_formula_unit": 1.0, "dimensions_of_bonding": 3, "is_polar": false, "nearest_neighbours_Å": {"Ni–O": 1.91, "Sr–O": 2.45, "Sr–Cl": 2.98}, "neighbours": {"Sr1": "9 O (1 at 2.45, 4 at 2.70 and 4 at 2.74 Å)", "Sr2": "4 O at 2.54 Å, 5 Cl (4 at 2.98 and 1 at 3.48 Å) and 4 Ni at 3.34 Å", "Ni": "5 O (1 at 1.91 and 4 at 1.95 Å) and 1 Cl at 3.11 Å [NiO₅ square pyramid]", "O1": "1 Ni at 1.91 Å and 5 Sr (1 at 2.45 and 4 at 2.74 Å)", "O2": "2 Ni at 1.95 Å (164° apart) and 4 Sr (2 at 2.54 and 2 at 2.70 Å)", "Cl": "5 Sr (4 at 2.98 and 1 at 3.48 Å) and 1 Ni at 3.11 Å"}, "shortest_distances_of_other_pairs_Å": {"Sr–Ni": 3.17, "Sr–Sr": 3.54, "Ni–Ni": 3.86}, "lowest_mixture_of_other_formulas": [{"formula": "Sr3Ni2O6", "space_group": "R-3c", "share_of_atoms": 0.524, "formation_energy_eV_per_atom": -2.205, "structure_is_by_analogy": true}, {"formula": "Sr4OCl6", "space_group": "P6_3mc", "share_of_atoms": 0.262, "formation_energy_eV_per_atom": -2.928, "structure_is_from": "the Materials Project"}, {"formula": "Sr4Ni3O9", "space_group": "P321", "share_of_atoms": 0.191, "formation_energy_eV_per_atom": -2.105, "structure_is_from": "the Materials Project"}, {"formula": "NiO", "space_group": "Fm-3m", "share_of_atoms": 0.024, "formation_energy_eV_per_atom": -1.234, "structure_is_from": "the Materials Project"}], "energy_above_that_mixture_meV_per_atom": 17}, "structure": {"origin_choice": 2, "cell": {"a": 3.857, "c": 14.491}, "sites": [["Sr", "2c", 0.25, 0.25, 0.0949], ["Sr", "2c", 0.25, 0.25, 0.339], ["Ni", "2c", 0.25, 0.25, 0.7936], ["O", "2c", 0.25, 0.25, 0.9257], ["O", "4f", 0.75, 0.25, 0.2254], ["Cl", "2c", 0.25, 0.25, 0.5789]], "relaxed_in": "r²SCAN+U (U = 2.4 eV on Ni)", "before_relaxation": {"source": "a calculated one from the Materials Project", "space_group": "P4/nmm", "origin_choice": 2, "cell": {"a": 3.908, "c": 14.632}, "sites": [["Sr", "2c", 0.25, 0.25, 0.0952], ["Sr", "2c", 0.25, 0.25, 0.3408], ["Ni", "2c", 0.25, 0.25, 0.7928], ["O", "2c", 0.25, 0.25, 0.9266], ["O", "4f", 0.75, 0.25, 0.2274], ["Cl", "2c", 0.25, 0.25, 0.5782]]}}, "notes_on_the_results": {"notes": ["The strongest bonds, judged by their lengths, form a three-dimensional network, which would be layers without the Sr–Cl bonds of 3.48 Å or more.", "No other structure of this formula was found to lie lower.", "The relaxed crystal is itself among the listed phases, one from the Materials Project, and the Materials Project or the COD lists a sample in its space group.", "The magnetic order is undecided, since the lowest states are too close to rank with confidence.", "The Ni ions lie on a symmetry axis and, by a rough count from the net moment, may have their d level partly filled, and no run started from a Jahn–Teller distortion that alternates from ion to ion. So r²SCAN+U could have missed a gap that needs such a distortion, or an order of the orbitals or charges.", "Occupations of the d shells' natural orbitals, out of 1 for each spin, with U = 2.4 eV on Ni: Ni, majority 1.00, 0.99 × 2, 0.93, 0.82 and minority 1.00, 0.99 × 2, 0.25, 0.24.", "The electrons with a U may settle in several states, and this is the lowest that a search found in this cell.", "It has no gap, as the valence and conduction bands overlap, by at least 0.44 eV.", "The crystal comes out as a metal with its U, which suits insulators: a U favours moments, and an order of charges or orbitals that would open a gap can be missed."]}, "run_times": {"relaxation_and_ground_state": ["r²SCAN+U single point, 9 runs (14 atoms): from 7 s (32 k-points, spin-polarised, light settings) to 40 s (144 k-points, spin-polarised, light settings) on 4 vCPUs (AMD EPYC), summing to 2.8 min.", "r²SCAN+U single point, 6 runs (spin-polarised, light settings): from 11 s (14 atoms, 288 k-points) to 62 s (56 atoms, 72 k-points) on 16 vCPUs (AMD EPYC), summing to 2.3 min.", "r²SCAN+U search for the lowest filling of the orbitals, 3 runs (14 atoms, 16 k-points, spin-polarised, light settings): 10 to 35 s each on 4 vCPUs (AMD EPYC), summing to 56 s.", "r²SCAN+U relaxation, 3 runs (spin-polarised): from 27 s (14 atoms, 400 k-points, 2 steps) to 36 s (14 atoms, 196 k-points, 8 steps) on 16 vCPUs (AMD EPYC), summing to 95 s.", "r²SCAN+U single point with band energies, 4 runs (14 atoms, 400 k-points, spin-polarised): from 13 s (bands at 4 k-points) to 53 s (bands at 330 k-points) on 16 vCPUs (AMD EPYC), summing to 1.9 min.", "Together these used 1.8 vCPU-hours."]}}